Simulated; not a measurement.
{"formula": "RbAgSbCl6", "space_group": "P312", "property": "electric field gradients and quadrupole couplings", "method": {"name": "r²SCAN+rVV10", "program": "dft", "known_error": "In our tests on 74 crystals, none a known magnet or with a U, 83 quadrupole couplings lay typically 10% from the measured ones, but small ones can be far off, and in four salts with nearly degenerate d orbitals Fe's Mössbauer splittings were mostly 1.6 to 3 times too large."}, "notes": ["The gradients are for atoms at rest. Vzz is the tensor's principal value of largest size. A coupling is the size of eQVzz/h, for the isotope's tabulated quadrupole moment Q (Stone, IAEA, INDC(NDS)-0833, 2021).", "Spin–orbit coupling is left out, which can move the gradients at and beside Sb. In our tests it moved some heavy elements' by next to nothing, and Bi's in Bi₂Se₃ by over half.", "The gradients are those of the magnetic state, whose order, uneven filling of the orbitals or slight distortion can give a site a gradient or an asymmetry that the structure's symmetry forbids. Where it makes a site's atoms differ, the largest is given. An NQR line leaves out the hyperfine field of that order, which would split it.", "The remaining notes are on the crystal's structure and ground state.", "r²SCAN+rVV10 can choose the wrong magnetic order, or give one to a crystal that really has none."], "caution": "The crystal's structure or ground state is in some doubt; see the notes after the results.", "values": {"sites": {"Rb": {"Vzz_1e21_V_per_m2": -1.52, "asymmetry": 0.0, "isotope": "87Rb", "quadrupole_coupling_size_MHz": 4.91, "highest_NQR_line_MHz": 2.46}, "Ag": {"Vzz_1e21_V_per_m2": 2.16, "asymmetry": 0.0}, "Sb": {"Vzz_1e21_V_per_m2": -0.197, "asymmetry": 0.0, "isotope": "121Sb", "quadrupole_coupling_size_MHz": 2.58, "highest_NQR_line_MHz": 0.775}, "Cl": {"Vzz_1e21_V_per_m2": 16.7, "asymmetry": 0.32, "Vzz_axis": "towards a neighbouring Sb", "isotope": "35Cl", "quadrupole_coupling_size_MHz": 32.9, "highest_NQR_line_MHz": 16.7}}}, "structure": {"cell": {"a": 6.876, "c": 6.913}, "sites": [["Rb", "1a", 0, 0, 0], ["Ag", "1d", "1/3", "2/3", 0.5], ["Sb", "1f", "2/3", "1/3", 0.5], ["Cl", "6l", 0.381, 0.0221, 0.713]], "relaxed_in": "r²SCAN+rVV10", "starting_structure": "a calculated one from the Alexandria database"}, "ground_state": {"method": "r²SCAN+rVV10", "program": "dft", "energy_above_hull_meV_per_atom": 91, "magnetic_order": "antiferromagnetic", "kind_of_order_is_decided_in_this_method": false}, "notes_on_the_results": {"notes": ["By Löwdin's projections, Cl's p orbital along the axis of Vzz holds 1.62 electrons, and the two across it 1.93 each on average. These counts move charge from anions to cations, so they compare only between sites with like neighbours, and to about 0.03 electron. In our tests such counts followed large changes of a gradient, but not always those of about 10%.", "The remaining notes are on the crystal's structure and ground state.", "The magnetic order is undecided, since the lowest states are too close to rank with confidence.", "The gap depends on the order: in r²SCAN+rVV10 and on the same k-points, another state, with a net moment of 1.0 μB per formula unit, has a gap that is 0.26 eV narrower.", "In r²SCAN+rVV10, a gap as narrow as this crystal's is often half the real one, or less."]}, "run_times": {"this_property": ["r²SCAN+rVV10 single point with electric field gradients (18 atoms, 75 k-points, spin-polarised): 44 s on 16 vCPUs (Intel Xeon).", "r²SCAN+rVV10 single point (18 atoms, 75 k-points, spin-polarised): 47 s on 16 vCPUs (Intel Xeon).", "Together these used 24 vCPU-minutes."]}}